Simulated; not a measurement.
{"formula": "Li3FeO4", "space_group": "P2/c", "property": "band gap and magnetic moments under pressure", "method": {"name": "r²SCAN+U (U = 2.5 eV on Fe), from cells of slightly less and more volume with the shape and atoms relaxed, at 0 K", "program": "dft", "known_error": "In our tests of r²SCAN on nine mostly stiff crystals without moments, the gap's dE/d ln V was on average 1.0 eV from the measured one and its dE/dP 7 meV per GPa, though a soft crystal's error per GPa can be many times that, and those tests say nothing of a magnet's slopes."}, "notes": ["The remaining notes are on the crystal's structure and ground state.", "In our tests on oxides, the gap in r²SCAN with a U missed measured ones by 0.5 eV on average, and was about as often too wide as too narrow.", "r²SCAN+U can choose the wrong magnetic order, or give one to a crystal that really has none."], "structure": {"cell": {"a": 4.996, "b": 5.715, "c": 4.882, "beta": 110.26}, "sites": [["Li", "2e", 0, 0.1182, 0.25], ["Li", "2e", 0, 0.6318, 0.25], ["Li", "2f", 0.5, 0.8816, 0.25], ["Fe", "2f", 0.5, 0.3605, 0.25], ["O", "4g", 0.2625, 0.1486, 0.0284], ["O", "4g", 0.2833, 0.3921, 0.4916]], "relaxed_in": "r²SCAN+U (U = 2.5 eV on Fe)", "starting_structure": "a calculated one from the Open Quantum Materials Database"}, "values": {"gap_slope_with_pressure_meV_per_GPa": 12.6, "gap_slope_with_log_volume_eV": -1.29, "least_direct_gap_slope_with_log_volume_eV": -1.39, "log_moment_slope_with_log_volume": 0.35, "hydrostatic_bulk_modulus_GPa": 103}, "ground_state": {"method": "r²SCAN+U", "program": "dft", "energy_above_hull_meV_per_atom": 0, "band_gap_eV": 1.58, "magnetic_order": "antiferromagnetic"}, "notes_on_the_results": {"notes": ["With 2% less and more volume (steps of 0.02 in ln V), and the shape and atoms relaxed, in the same magnetic order, the pressure changes by +2.14 and −1.96 GPa, which is a bulk modulus of 103 GPa. Each 1% of volume changes a by 0.39%, b by 0.34% and c by 0.29%, and the angles too.", "The r²SCAN+U gap changes by +26 meV when squeezed and by −26 meV when stretched, so dE/d ln V is −1.29 eV and dE/dP is 12.6 meV per GPa.", "The least direct gap changes by +28 meV when squeezed and by −28 meV when stretched, so its dE/d ln V is −1.39 eV and its dE/dP is 13.6 meV per GPa.", "The integral of the spin density's size, which is 0.44 μB per atom, changes by −0.70% when squeezed and by +0.71% when stretched, so d ln m/d ln V is 0.35."]}, "run_times": {"this_property": ["r²SCAN+U relaxation in a fixed cell, 7 runs (16 atoms, 300 k-points, spin-polarised): from 11 s (1 step) to 1.9 min (6 steps) on 16 vCPUs, summing to 6.5 min.", "r²SCAN+U single point with band energies, 3 runs (16 atoms, 300 k-points, bands at 75 k-points, spin-polarised): 25 to 34 s each on 16 vCPUs (Intel Xeon), summing to 88 s.", "Together these used 2.1 vCPU-hours."]}}